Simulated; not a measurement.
{"formula": "CaC2O4", "space_group": "Pmna", "property": "band gap under pressure", "method": {"name": "r²SCAN, from cells of slightly less and more volume with the shape and atoms relaxed, at 0 K", "program": "dft", "known_error": "In our tests of r²SCAN on nine mostly stiff crystals without moments, the gap's dE/d ln V was on average 1.0 eV from the measured one and its dE/dP 7 meV per GPa, though a soft crystal's error per GPa can be many times that."}, "notes": ["The remaining notes are on the crystal's structure and ground state.", "The gap in r²SCAN is typically 20 to 30% too narrow, by our tests."], "caution": "Some of these results are doubtful; see the notes after them.", "structure": {"cell": {"a": 7.375, "b": 6.198, "c": 9.56}, "sites": [["Ca", "4h", 0, 0.0911, 0.1797], ["C", "4e", 0.3943, 0, 0], ["C", "4h", 0, 0.4335, 0.9307], ["O", "4h", 0, 0.2311, 0.9459], ["O", "4h", 0, 0.4667, 0.182], ["O", "8i", 0.1815, 0.0502, 0.3872]], "relaxed_in": "r²SCAN", "starting_structure": "a calculated one from the Materials Project"}, "values": {"gap_slope_with_pressure_meV_per_GPa": -14.7, "gap_slope_with_log_volume_eV": 0.76, "least_direct_gap_slope_with_log_volume_eV": 0.73, "hydrostatic_bulk_modulus_GPa": 51.3}, "ground_state": {"method": "r²SCAN", "program": "dft", "energy_above_hull_meV_per_atom": 70, "band_gap_eV": 3.59, "magnetic_order": "none"}, "notes_on_the_results": {"notes": ["With 2% less and more volume (steps of 0.02 in ln V), and the shape and atoms relaxed, the pressure changes by +1.07 and −0.98 GPa, which is a bulk modulus of 51.3 GPa. Each 1% of volume changes a by 0.41%, b by 0.35% and c by 0.24%.", "The r²SCAN gap changes by −15 meV when squeezed and by +15 meV when stretched, so dE/d ln V is 0.76 eV and dE/dP is −14.7 meV per GPa.", "The least direct gap changes by −15 meV when squeezed and by +14 meV when stretched, so its dE/d ln V is 0.73 eV and its dE/dP is −14.1 meV per GPa.", "A slope of under 1 eV in the volume is within the method's error, so even its sign is unsure.", "The remaining notes are on the crystal's structure and ground state.", "The crystal's relaxation began in space group P2/m with 28 atoms in the primitive cell, and ended within 0.03 Å of the higher symmetry of space group Pmna.", "Learned potentials relaxed some other structures of this formula and put them higher, and DFT didn't calculate them, so one may still be lower."]}, "run_times": {"this_property": ["r²SCAN relaxation in a fixed cell, 9 runs (28 atoms, 90 k-points): from 12 s (2 steps) to 25 s (5 steps) on 16 vCPUs (AMD EPYC), summing to 2.9 min.", "r²SCAN single point with band energies, 3 runs (28 atoms, 24 k-points, bands at 64 k-points): 10 to 17 s each on 16 vCPUs (AMD EPYC), summing to 41 s.", "Together these used 58 vCPU-minutes."]}}